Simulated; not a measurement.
{"formula": "NaP15", "space_group": "P-1", "property": "Seebeck coefficient against doping and temperature", "of": {"carriers": "electrons"}, "method": {"name": "Boltzmann equation at a constant relaxation time, on HSE06's bands with spin–orbit coupling, as our own script fitted them to its levels and r²SCAN's", "program": "The DFT code and BoltzTraP2 26.3.1", "known_error": "In our only tests with gaps over 1 eV in r²SCAN, on three oxides and TiCoSb, whose gaps reach 2.2 eV, it fell short of all 14 measured coefficients, typically by a third. Our checks add no k-points between the lines that a note describes, so a value can occasionally be off by several times what they show, above all where many bands cross near an edge, as in a supercell."}, "notes": ["Each mass is that of one parabolic band with as many electrons and the same conductivity or Seebeck coefficient.", "The values without an axis are for grains of all orientations side by side. In so low a symmetry the axes are the conductivity's principal ones, which are found anew at each doping and temperature.", "While one sign of carrier conducts, the coefficient depends on how the relaxation time changes with energy, and not on its length. The second set of values has scattering in proportion to the density of states, which in doped crystals missed measurements by more, nearly always falling short, and sometimes had the wrong sign.", "The highest power factor is sought among the dopings of 10¹⁷ to 10²¹ per cm³ that give the coefficient the carriers' own sign, and leave the Fermi level within 0.5 eV of the gap.", "Doping only moves the Fermi level in the static crystal's bands, which is crude at 10²¹ per cm³. Phonon drag and polarons are left out, and whether the crystal can be so doped or so heated isn't calculated.", "The remaining notes are on the crystal's structure and ground state.", "The gap in r²SCAN+rVV10 is typically 20 to 30% too narrow, by our tests."], "values": {"net_doping_per_cm3": [1e+18, 1e+19, 1e+20, 1e+21], "seebeck_coefficient_microvolt_per_K": {"300 K": [-563, -365, -173, -49], "600 K": [-646, -448, -253, -99], "900 K": [-703, -505, -310, -136]}, "seebeck_coefficient_with_scattering_by_density_of_states_microvolt_per_K": {"300 K": [-529, -331, -140, -1], "600 K": [-597, -399, -202, -31], "900 K": [-643, -444, -247, -67]}, "seebeck_coefficient_by_axis_microvolt_per_K": {"best conducting": {"300 K": [-561, -363, -171, -52], "600 K": [-647, -449, -255, -105], "900 K": [-708, -510, -315, -144]}, "second": {"300 K": [-568, -370, -175, -41], "600 K": [-641, -442, -246, -79], "900 K": [-688, -490, -293, -112]}, "third": {"300 K": [-563, -365, -175, -52], "600 K": [-650, -452, -257, -103], "900 K": [-706, -508, -312, -138]}}, "conductivity_over_relaxation_time_1e18_per_ohm_m_s": {"300 K": [0.028, 0.28, 2.8, 19], "600 K": [0.024, 0.24, 2.3, 17], "900 K": [0.019, 0.19, 1.9, 15]}, "conductivity_over_relaxation_time_by_axis_1e18_per_ohm_m_s": {"best conducting": {"300 K": [0.053, 0.53, 5.1, 35], "600 K": [0.044, 0.44, 4.3, 33], "900 K": [0.037, 0.37, 3.6, 30]}, "second": {"300 K": [0.021, 0.21, 2.1, 14], "600 K": [0.017, 0.17, 1.7, 12], "900 K": [0.014, 0.14, 1.3, 9.7]}, "third": {"300 K": [0.012, 0.11, 1.1, 7.9], "600 K": [0.0099, 0.099, 0.96, 7.4], "900 K": [0.0082, 0.082, 0.8, 6.5]}}, "undoped_seebeck_coefficient_microvolt_per_K": {"900 K": -533}, "undoped_seebeck_coefficient_with_scattering_by_density_of_states_microvolt_per_K": {"900 K": -878}, "undoped_seebeck_coefficient_by_axis_microvolt_per_K": {"best conducting": {"900 K": -706}, "second": {"900 K": -204}, "third": {"900 K": -440}}, "undoped_conductivity_over_relaxation_time_1e18_per_ohm_m_s": {"900 K": 3.6e-05}, "undoped_conductivity_over_relaxation_time_by_axis_1e18_per_ohm_m_s": {"best conducting": {"900 K": 6.2e-05}, "second": {"900 K": 2.8e-05}, "third": {"900 K": 1.8e-05}}, "undoped_carriers_of_each_sign_per_cm3": {"900 K": 1300000000000000.0}, "fermi_level_above_the_conduction_band_bottom_eV": {"300 K": [-0.11, -0.05, 0.02, 0.18], "600 K": [-0.27, -0.15, -0.03, 0.16], "900 K": [-0.46, -0.28, -0.1, 0.13]}, "conductivity_mass_in_electron_masses": {"300 K": [0.99, 0.99, 1.0, 1.5], "600 K": [1.2, 1.2, 1.2, 1.6], "900 K": [1.4, 1.4, 1.5, 1.8]}, "seebeck_mass_in_electron_masses": {"300 K": [1.7, 1.7, 1.6, 1.7], "600 K": [1.6, 1.6, 1.6, 1.8], "900 K": [1.7, 1.7, 1.7, 1.8]}, "highest_power_factor_over_relaxation_time_1e10_W_per_m_K2_s": {"300 K": 8.2, "600 K": 18, "900 K": 29}, "doping_at_that_power_factor_per_cm3": {"300 K": 1e+20, "600 K": 4e+20, "900 K": 7e+20}, "seebeck_coefficient_at_that_power_factor_microvolt_per_K": {"300 K": -164, "600 K": -154, "900 K": -159}, "gap_of_these_bands_eV": 2.04}, "structure": {"cell": {"a": 6.965, "b": 9.101, "c": 11.546, "alpha": 92.58, "beta": 100.03, "gamma": 106.96}, "sites": [["Na", "2i", 0.2109, 0.2113, 0.4985], ["P", "2i", 0.0122, 0.3392, 0.9037], ["P", "2i", 0.0221, 0.4446, 0.3361], ["P", "2i", 0.0193, 0.9013, 0.1614], ["P", "2i", 0.1073, 0.9133, 0.3515], ["P", "2i", 0.1054, 0.758, 0.7959], ["P", "2i", 0.2147, 0.5945, 0.2312], ["P", "2i", 0.2582, 0.4796, 0.6703], ["P", "2i", 0.2859, 0.8635, 0.6662], ["P", "2i", 0.3074, 0.9883, 0.0942], ["P", "2i", 0.3119, 0.4533, 0.8631], ["P", "2i", 0.3382, 0.6885, 0.9326], ["P", "2i", 0.3487, 0.8082, 0.3556], ["P", "2i", 0.3765, 0.2377, 0.1354], ["P", "2i", 0.4656, 0.0804, 0.7726], ["P", "2i", 0.4937, 0.7152, 0.6716]], "relaxed_in": "r²SCAN+rVV10", "starting_structure": "a calculated one from the Materials Project"}, "ground_state": {"method": "r²SCAN+rVV10", "program": "dft", "energy_above_hull_meV_per_atom": 0, "magnetic_order": "none"}, "notes_on_the_results": {"notes": ["The bands are r²SCAN's, corrected by a fit to HSE06's own levels at 34 k-points. Near the edges the fit misses a point that is left out of it by about 6 meV, on average.", "The bands have a gap of 2.04 eV.", "Within 0.3 eV of their bottom, the conduction bands have minima at the zone-boundary point k = (−0.5, 0.5, 0.5) (one valley), at the zone-boundary point k = (0.5, −0.5, 0) (one valley, 0.14 eV higher), at the zone-boundary point k = (−0.5, 0.5, 0.5) (one valley, 0.27 eV higher) and at a point near k = (−0.23, 0.31, 0.06) (2 valleys, 0.30 eV higher). Here k is in the reciprocal axes of the conventional cell. Valleys with a barrier of under 15 meV between them count as one. Where two bands cross, the interpolation can make the crossing look like a valley.", "The sums count the calculated bands' states within 1.2 eV of the band edges, with BoltzTraP2's limit on the Fermi function's argument (fd._FD_XMAX) set to 60. For the second set, our script finds the mean squared velocity at each energy in bins of 0.005 meV, on up to eight randomly shifted k-meshes.", "BoltzTraP2 interpolated the bands from 940 k-points that symmetry leaves distinct, and misses further points near the edges by about 2 meV. The crystal's lattice planes lie up to 11.3 Å apart, so each k-point near a band edge was put on a line of 12 across the zone, at right angles to those planes. As a check, the sums were repeated with lines of half as many, and with a Fourier series that is smoother from one line to the next, each time with other random shifts. That changes the given tables of Seebeck coefficients and conductivities by 3% or less, with a coefficient's size taken as at least 86 μV/K and at most 500.", "The undoped values hang on the gap, and the coefficient above all on the assumption that electrons and holes have the same relaxation time. At 900 K they hold only for a perfect crystal, since a real one's defects can outnumber so few carriers. At 300 and 600 K so few carriers cross the gap that they aren't given."]}, "run_times": {"this_property": ["r²SCAN single point, 2 runs (32 atoms): 8 s (18 k-points) and 24 s (72 k-points) on 16 vCPUs (AMD EPYC).", "r²SCAN single point with band energies, 3 runs (32 atoms, 18 k-points): from 15 s (bands at 30 k-points) to 31 s (bands at 96 k-points) on 16 vCPUs (AMD EPYC), summing to 71 s.", "r²SCAN+SOC single point with band energies, 9 runs (32 atoms, 18 k-points): from 31 s (bands at 4 k-points) to 3.1 min (bands at 65 k-points) on 16 vCPUs, summing to 14 min.", "Gaussian-process model of a hybrid's correction to the bands, 3 runs: 3 to 4 s each on 4 vCPUs (AMD EPYC), summing to 10 s.", "HSE06+SOC single point with band energies, 3 runs (32 atoms, 6 k-points, light settings): from 3.6 min to 4.8 min (both of those: bands at 9 k-points) on 32 vCPUs (Intel Xeon), summing to 12 min.", "r²SCAN+SOC single point with band energies, 7 runs (32 atoms, 18 k-points): from 95 s (bands at 81 k-points) to 16 min (bands at 80 k-points) on 16 vCPUs (Intel Xeon), summing to 38 min.", "BoltzTraP2, band interpolation and Boltzmann transport, 3 runs (32 atoms, 22 bands): from 14 s to 18 s (both of those: 940 irreducible k-points) on 4 vCPUs (AMD EPYC), summing to 46 s.", "BoltzTraP2, band interpolation and search for valleys (32 atoms, 22 bands, 381 irreducible k-points): 3 s on 4 vCPUs (AMD EPYC).", "Together these used 21 vCPU-hours."]}}